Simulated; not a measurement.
{"subject": "Diffusion of one Ga adatom on bare TiC(100)", "series": ["Adatoms on bare TiC(100), in which the adatom changes", "Ga adatoms on bare faces of compounds and semiconductors, in which the substrate changes"], "substrate": "The cell has Ti₃₆C₃₆ and one adatom, in 9.17 × 9.17 Å at 90°, and is 22.0 Å high. The slab was cut from the bulk crystal, with 4 atomic layers. The lowest 2 are held at the bulk's places. Its lattice constants are r²SCAN+rVV10's. The clean slab was relaxed in each semilocal method, also from one random shake, which found nothing lower by over 0.02 eV.", "method": {"r²SCAN+rVV10": "Plane-wave PAW in the DFT code, with a cutoff of 450 eV (the middle of a smooth one), 4 × 4 k-points shifted off Γ, Gaussian smearing of 0.15 eV extrapolated to zero, and a dipole correction. Sites and saddles were run without spin, unless a test of each found a lower magnetic state. Each site and saddle is converged to 0.03 eV/Å on DFT's own forces, and each saddle's DFT curvature along its path is negative or nearly zero, unless a doubt says otherwise. Forces had an SCF tolerance of 1e-6 eV an atom, which is looser than the default. Each energy had the default, and the program's search for lower electronic states.", "rev-vdW-DF2": "Converged in the same way in the same cell, with a cutoff of 420 eV. Its points began at r²SCAN+rVV10's, and it had no search of its own for other sites or paths.", "RPBE": "Converged in the same way in the same cell, with a cutoff of 420 eV. Its points began at r²SCAN+rVV10's, and it had no search of its own for other sites or paths.", "search": "The learned potential PET-MAD-S v1.6.0 and then PET-OMAD-S v1.0.0, corrected to this case's 13 r²SCAN+rVV10 points, proposed the structures. From 6 unlike places it found 1 site and traced 1 path between sites. Exchange with the surface's atoms isn't covered. Every energy here is DFT's, but which sites a saddle joins, and the stability of each point in other directions, rest on that corrected potential.", "left_out": "The energies have no zero-point or thermal part, and no spin–orbit coupling. The cell is neutral, and the surface has no defects but those named."}, "known_errors": ["Against 87 measured barriers on flat faces, mostly of metals, r²SCAN+rVV10's median error is 26% (0.08 eV), more often too high than too low, which misses our mark of 20%. Between cases that share an adatom or a substrate and differ by over 0.1 eV, it has the right order in 169 of 186 pairs, with a mean error of 47% of the mean difference. The measurements have errors too, and those of different laboratories sometimes differ severalfold. Only 9 of them aren't on metals (Ge(001), Si(001), TiO2(110), graphene), and there the median error is 31% (0.09 eV), or 26% in PBEsol.", "Against 26 measured adsorption energies of metal atoms, nearly all on metals, r²SCAN+rVV10's median error is 26% (0.53 eV; always guessing the measured median gives 15%), and it binds too strongly in 21. That misses our mark of 10%.", "A harder search from other starts, begun on another potential, was made for 19 random cases of this sort (4 slower ones, on the less symmetric faces above all, had not ended, and may do worse). It changed 1 of 18 barriers by over 0.03 eV (+0.12 eV), and 3 more had a value in only one of the searches. Rearranged structures are only met by chance, and it met one over 0.1 eV below the usual search's lowest in 4 of those cases. In one its lowest site was 0.1 eV (3%) lower.", "Thicker or wider slabs of this sort weren't tried with an adatom."], "meanings": "An adsorption energy is from the clean slab and the free atom, and is negative where the atom binds. A barrier for hopping is the highest saddle on the lowest route that was found from the adatom's lowest site to a copy of it, less that site's energy. A structure counts as rearranged, and not as a site, if an atom of the slab has left its place, or if the adatom lies over 2 Å below where it would touch the slab from above (by covalent radii).", "energies_eV": {"barrier for hopping, in the easiest direction": {"r²SCAN+rVV10": 0.378, "rev-vdW-DF2": 0.288, "RPBE": 0.294}, "adsorption energy": {"r²SCAN+rVV10": -2.578, "rev-vdW-DF2": -2.463, "RPBE": -1.965}}, "agreement_between_methods": ["The barrier for hopping spans 0.090 eV among these 3 methods, or 28% of their mean size.", "The adsorption energy spans 0.613 eV among these 3 methods, or 26% of their mean size.", "They agree on the sign of each energy that more than one of them gives."], "rates_per_second": {"about": "At 25, 100, 250 and 400 °C, for crossing one copy of that saddle from the site that its barrier counts from, by transition-state theory with no tunnelling or recrossing. Every method takes r²SCAN+rVV10's prefactors, which treat the adatom alone, on a held slab, as a quantum harmonic oscillator. The prefactors haven't been checked against measurements, and an error of 0.1 eV in a barrier changes a rate 49-fold at 25 °C and 5.6-fold at 400 °C.", "hopping, in the easiest direction": {"prefactor": "1.1e12, 1.1e12, 1.1e12, 1.1e12 (from vibrations of 1.4, 1.4 and 5.3 THz at the site, and 2.2 and 4.0 THz across the saddle)", "r²SCAN+rVV10": "4.7e5, 8.9e6, 2.6e8, 1.7e9", "rev-vdW-DF2": "1.5e7, 1.5e8, 1.9e9, 7.9e9", "RPBE": "1.2e7, 1.2e8, 1.7e9, 7.1e9", "fastest_over_slowest": "33, 16, 7.4, 4.7"}}, "routes_in_r²SCAN+rVV10": {"barrier for hopping, in the easiest direction": "Routes of this height span the whole plane. On the corrected potential one of them has 1 move, of 3.1 Å, and advances by (3.1, 0.0) Å."}, "sites_and_saddles_in_r²SCAN+rVV10": {"lowest site": {"nearest_neighbours_A": "1 C at 2.05, 4 Ti at 3.15", "height_over_the_clean_slab's_outermost_atom_A": 2.16, "most_displaced_atom_of_the_slab": "C, by 0.11 Å", "adatom's_Bader_charge_e": 0.38, "adatom's_Hirshfeld_moment_muB": 0.0, "change_in_the_work_function_eV": 0.0, "atoms_around_the_adatom_A": "Ga 0.00 0.00 0.00; C 0.00 0.00 -2.05; Ti -1.55 1.55 -2.27; Ti 1.55 1.55 -2.27; Ti -1.55 -1.55 -2.27; Ti 1.55 -1.55 -2.27; C 0.00 3.07 -2.16; C -3.07 0.00 -2.16; C 3.07 0.00 -2.16; C 0.00 -3.07 -2.16"}, "saddle of the hop": {"energy_over_the_lowest_site_eV": 0.378, "nearest_neighbours_A": "2 C at 2.53, 1 Ti at 2.76, 1 Ti at 2.77", "height_over_the_clean_slab's_outermost_atom_A": 2.13, "most_displaced_atom_of_the_slab": "C, by 0.11 Å", "adatom's_Bader_charge_e": 0.37, "adatom's_Hirshfeld_moment_muB": 0.0, "change_in_the_work_function_eV": -0.2, "adatom's_rough_share_of_the_motion_along_the_path": 0.95, "atoms_around_the_adatom_A": "Ga 0.00 0.00 0.00; C 0.00 1.51 -2.02; C 0.00 -1.51 -2.02; Ti -1.57 0.00 -2.28; Ti 1.57 0.00 -2.28; C -3.06 1.53 -2.14; C -3.06 -1.53 -2.14; C 3.06 1.53 -2.14; C 3.06 -1.53 -2.14; Ti -1.53 3.06 -2.22; Ti -1.53 -3.06 -2.22; Ti 1.53 3.06 -2.22; Ti 1.53 -3.06 -2.22"}}, "clean_surface": {"work_function_eV": {"r²SCAN+rVV10": 4.51, "rev-vdW-DF2": 4.66, "RPBE": 4.27}, "top_layer's_d_band_centre_from_the_Fermi_level_eV": {"r²SCAN+rVV10": {"Ti": 1.91}}}, "free_atom": {"moment_muB": {"r²SCAN+rVV10": 1.0, "rev-vdW-DF2": 1.0, "RPBE": 1.0}}, "run_times": ["r²SCAN+rVV10 relaxation of a clean slab (72 atoms): 227 s on 16 vCPUs (AMD EPYC).", "search for sites and paths on the learned potential PET-MAD-S v1.6.0 (73 atoms): 59 s on 8 vCPUs (AMD EPYC).", "r²SCAN+rVV10 single points that steer the search in the DFT code, 2 runs (73 atoms): 12 to 26 s each on one H100.", "search for sites and paths on the learned potential PET-OMAD-S v1.0.0, corrected to the DFT points so far, 2 runs (73 atoms): 109 to 195 s each on 8 vCPUs (AMD EPYC).", "r²SCAN+rVV10 points that settle a minimum, and its search for lower states, in the DFT code (73 atoms): 49 s on one H100.", "r²SCAN+rVV10 points that settle a saddle, and its search for lower states, in the DFT code (73 atoms): 57 s on one H100.", "r²SCAN+rVV10 single point of a clean slab, with the search for lower states, in the DFT code (72 atoms): 916 s on 16 vCPUs (Intel Xeon).", "r²SCAN+rVV10 states of a free atom in the DFT code (1 atoms): 423 s on 8 vCPUs (Intel Xeon).", "r²SCAN+rVV10 single points for the adatom's vibrations in the DFT code, 2 runs (73 atoms): 24 to 26 s each on one H100.", "rev-vdW-DF2 relaxation of a clean slab, 2 runs (72 atoms): 14 to 147 s each on 16 vCPUs (AMD EPYC).", "rev-vdW-DF2 single point of a clean slab, with the search for lower states, in the DFT code (72 atoms): 226 s on 16 vCPUs (Intel Xeon).", "rev-vdW-DF2 states of a free atom in the DFT code (1 atoms): 117 s on 8 vCPUs (AMD EPYC).", "rev-vdW-DF2 points that settle a minimum, and its search for lower states, in the DFT code (73 atoms): 27 s on one H100.", "rev-vdW-DF2 points that settle a saddle, and its search for lower states, in the DFT code (73 atoms): 41 s on one H100.", "RPBE relaxation of a clean slab, 2 runs (72 atoms): 15 to 129 s each on 16 vCPUs (AMD EPYC).", "RPBE single point of a clean slab, with the search for lower states, in the DFT code (72 atoms): 181 s on 16 vCPUs (Intel Xeon).", "RPBE states of a free atom in the DFT code (1 atoms): 42 s on 8 vCPUs (AMD EPYC).", "RPBE points that settle a minimum, and its search for lower states, in the DFT code (73 atoms): 31 s on one H100.", "RPBE points that settle a saddle, and its search for lower states, in the DFT code (73 atoms): 36 s on one H100."]}